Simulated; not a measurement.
{"case": "Se in place of Si at the interface of SiO₂ on Si(111), abrupt model", "method": "The results below are calculated by density functional theory, and not measured. Each follows the name of its functional. The learned potential PET-MAD relaxed 278 starting structures. From its lowest, undistorted sites, forms found in other regions and displacements of the best, r²SCAN in our DFT code (PAW, 500 eV, Gaussian smearing of 0.1 eV) relaxed 43 to 0.02 eV/Å on a shifted 3×3 k-mesh, and gave the listed sites' values on 6×6. The slab has a dipole correction. Its two ends are held, at the distance that PET-MAD's relaxation or else the clean cell gave, unless r²SCAN's stress across it was over 0.3 GPa and so reset that. HSE06, also in our DFT code, ran on the whole cell at r²SCAN's structures. Its value is its difference from r²SCAN on 3×3, added to r²SCAN's. Taking that on 2×2 instead moves the energies and shifts that are given by up to 0.01 eV. For the lower density, only each region's lowest site, and any undistorted rival of a distorted one, were relaxed again by r²SCAN in a wider cell, with spin where they had it and values on 3×3. The meshes leave a change of under about 0.03 eV between the densities unresolved. A site has spin only where a moment is given. Nothing has spin–orbit coupling.", "check_against_measurements": "This method failed its check against measurements: at Si/SiO₂, r²SCAN missed six segregation energies from silicon's interior by 0.46 eV (root mean square), binding all five donors and acceptors 0.4 to 0.5 eV too weakly, and HSE06 did no better. Four energies that involve the oxide's interior put the dopant 2.5 to 4.6 eV too high there, and five potential steps missed measured changes in the band offset, mostly at unknown densities of dopant, by 1.06 eV, against 0.64 eV for guessing no change. No measurement tested the offsets themselves, which site is lowest, or any interface but SiO₂ on Si and on SiC.", "numerical_checks": "In 13 cases at insulators, r²SCAN single points in VASP came within 0.06 eV of our DFT code's for one segregation energy each and any shift, and a finer k-mesh moved those by up to 0.03 eV. A longer search found one lower site for that energy, of N by 0.18 eV, and a form of Se in Si that only a dense sheet can take.", "limits": "This is one ordered interface at 0 K, with one dopant atom in each cell. It has no steps, dislocations, vacancies, clusters or second phases, which can dominate a real sample, and nothing tests whether so much of the dopant would dissolve.", "interface": "Calculated figures here are r²SCAN's, unless another method is named. The slab has 30 Å of Si(111), at r²SCAN's lattice constant (a = 5.444 Å), under 14 Å of SiO₂. The oxide is one small network of SiO₄ tetrahedra, of about 2.4 g/cm³ on average, which stands in for the glass but repeats with the cell. The middle of its widest cage is about 2.8 Å from the nearest atom. No bond dangles, and hydrogen closes both outer faces. The cell has four Si atoms that bond both to O and to the semiconductor, with which they are counted. They lie in one plane, and each has one O neighbour. It is from 256 networks that were annealed by switching bonds under a model of springs. Of the denser ones with this bonding, the learned potential PET-MAD picked and annealed four of low energy, and r²SCAN's energies chose among those. A real interface has many local structures, and this is only one. It was relaxed in r²SCAN with its top free, and its outer atoms at both ends are held from then on. Two dozen coolings of 3 ps with PET-MAD, which began at 700 to 1900 K, reached no lower structure (by more than 0.015 eV, once r²SCAN had relaxed the nearest).", "definitions": "The segregation energy is that of the cell with Se on the lowest site found at the interface, less that with it on the lowest found in one side's interior, both in place of Si. It is negative where the dopant prefers the interface, which reaches from about 4.3 Å under the boundary to 2.9 Å over it. The boundary is the height at which Si, below, meets SiO₂. The energies in sites count from that lowest site at the interface. Every cell is neutral and has one dopant, so in an interior too the dopants form a sheet. Its carriers can pass to the other side, 1 to 2 nm away, so that reference isn't a bulk crystal's at a set Fermi level. The shift, or potential step, is the rise that the dopant gives to the bands of SiO₂ against those of Si, from the electrostatic potential at each side's deep atoms. Se was also tried in place of O or as an interstitial, with DFT only where the potential put that near the lowest. Sites that replace different atoms are compared at the chemical potentials that the crystals Si and SiO₂ set, which is the oxygen-poor limit, with silica or germania in the quartz form.", "warnings": ["Some of these results are doubtful; see the notes after them."], "dopant_density_in_1e14_per_cm2": 1.95, "segregation_energy_eV": {"from the interior of Si": {"r2SCAN": null, "HSE06": null}, "from the interior of SiO₂": {"r2SCAN": null, "HSE06": null}}, "potential_step_eV": {"r2SCAN": null, "HSE06": null}, "lowest_site_at_the_interface": {"relaxed_in": "r2SCAN", "place": "the second atomic layer of Si", "sort": "in place of Si", "height_over_the_boundary_A": -1.8, "neighbours": "2 Si at 2.29 to 2.31 Å", "replaces_atom": 5, "an_atom_beside_it_bonds_to_one_beside_its_copy_in_the_next_cell": true, "largest_move_of_another_atom_A": 0.9}, "partition_energy_eV": {"inside SiO₂ less inside Si": {"r2SCAN": null, "HSE06": null}}, "at_a_lower_density_in_r2SCAN": {"dopant_density_in_1e14_per_cm2": 0.49, "segregation_energy_eV": {"from the interior of Si": -0.12, "from the interior of SiO₂": null}, "potential_step_eV": -0.44, "neighbours_at_the_interface": "4 Si at 2.42 to 2.56 Å"}, "over_all_sorts_of_site_in_r2SCAN": {"lowest_sort": {"at the interface": "in place of O", "inside Si": "in place of Si"}, "segregation_energy_eV": {"from the interior of Si": -2.49}, "potential_step_eV": 0.04}, "sites": [{"relaxed_in": "r2SCAN", "place": "the interior of Si", "sort": "in place of Si", "height_over_the_boundary_A": -13.3, "neighbours": "4 Si at 2.42 to 2.63 Å", "replaces_atom": 35, "counts_as_the_interface": false, "energy_eV": {"r2SCAN": 0.84, "HSE06": 0.89}, "raises_the_upper_ends_levels_against_the_lowers_by_eV": {"r2SCAN": -0.12}}, {"relaxed_in": "r2SCAN", "place": "the third atomic layer of Si", "sort": "in place of Si", "height_over_the_boundary_A": -4.1, "neighbours": "2 Si at 2.30 to 2.35 Å", "replaces_atom": 9, "an_atom_beside_it_bonds_to_one_beside_its_copy_in_the_next_cell": true, "largest_move_of_another_atom_A": 0.7, "counts_as_the_interface": true, "energy_eV": {"r2SCAN": 0.58}, "potential_step_eV": {"r2SCAN": null}}, {"relaxed_in": "r2SCAN", "place": "the second atomic layer of Si", "sort": "in place of Si", "height_over_the_boundary_A": -1.8, "neighbours": "2 Si at 2.29 to 2.31 Å", "replaces_atom": 5, "an_atom_beside_it_bonds_to_one_beside_its_copy_in_the_next_cell": true, "largest_move_of_another_atom_A": 0.9, "counts_as_the_interface": true, "energy_eV": {"r2SCAN": 0.0, "HSE06": 0.0}, "potential_step_eV": {"r2SCAN": null, "HSE06": null}}, {"relaxed_in": "r2SCAN", "place": "the second atomic layer of Si", "sort": "in place of Si", "height_over_the_boundary_A": -1.7, "neighbours": "2 Si at 2.30 to 2.32 Å", "replaces_atom": 6, "an_atom_beside_it_bonds_to_one_beside_its_copy_in_the_next_cell": true, "largest_move_of_another_atom_A": 0.9, "counts_as_the_interface": true, "energy_eV": {"r2SCAN": 0.26}, "potential_step_eV": {"r2SCAN": null}}, {"relaxed_in": "r2SCAN", "place": "the second atomic layer of Si", "sort": "in place of Si", "height_over_the_boundary_A": -1.7, "neighbours": "2 Si at 2.31 to 2.33 Å", "replaces_atom": 8, "an_atom_beside_it_bonds_to_one_beside_its_copy_in_the_next_cell": true, "largest_move_of_another_atom_A": 0.9, "counts_as_the_interface": true, "energy_eV": {"r2SCAN": 0.35}, "potential_step_eV": {"r2SCAN": null}}, {"relaxed_in": "r2SCAN", "place": "the first atomic layer of Si", "sort": "in place of Si", "height_over_the_boundary_A": -0.8, "neighbours": "2 Si at 2.35 to 2.38 Å", "replaces_atom": 4, "moved_off_that_site_A": 1.0, "an_atom_beside_it_bonds_to_one_beside_its_copy_in_the_next_cell": true, "largest_move_of_another_atom_A": 1.2, "counts_as_the_interface": true, "energy_eV": {"r2SCAN": 0.41}, "potential_step_eV": {"r2SCAN": null}}, {"relaxed_in": "r2SCAN", "place": "the interface", "sort": "in place of O", "height_over_the_boundary_A": 1.2, "neighbours": "2 Si at 2.28 Å", "replaces_atom": 113, "moved_off_that_site_A": 0.8, "counts_as_the_interface": true, "energy_eV": {"r2SCAN": -1.58}, "potential_step_eV": {"r2SCAN": 0.01}}, {"relaxed_in": "r2SCAN", "place": "the interface", "sort": "in place of O", "height_over_the_boundary_A": 1.2, "neighbours": "2 Si at 2.28 Å", "replaces_atom": 125, "moved_off_that_site_A": 0.8, "counts_as_the_interface": true, "energy_eV": {"r2SCAN": -1.65, "HSE06": -1.62}, "potential_step_eV": {"r2SCAN": 0.04, "HSE06": 0.04}}, {"relaxed_in": "r2SCAN", "place": "the interior of SiO₂", "sort": "in place of O", "height_over_the_boundary_A": 5.5, "neighbours": "2 Si at 2.23 to 2.24 Å", "replaces_atom": 131, "moved_off_that_site_A": 0.9, "largest_move_of_another_atom_A": 0.7, "counts_as_the_interface": false, "energy_eV": {"r2SCAN": -0.63}}, {"relaxed_in": "r2SCAN", "place": "the interior of SiO₂", "sort": "in place of Si", "height_over_the_boundary_A": 6.8, "neighbours": "4 O at 1.72 to 1.97 Å", "replaces_atom": 86, "largest_move_of_another_atom_A": 0.7, "counts_as_the_interface": false, "energy_eV": {"r2SCAN": 8.14, "HSE06": 7.99}, "raises_the_upper_ends_levels_against_the_lowers_by_eV": {"r2SCAN": -0.14}}, {"relaxed_in": "r2SCAN", "place": "the interior of SiO₂", "sort": "in place of Si", "height_over_the_boundary_A": 8.7, "neighbours": "4 O at 1.73 to 1.92 Å", "replaces_atom": 92, "largest_move_of_another_atom_A": 0.8, "counts_as_the_interface": false, "energy_eV": {"r2SCAN": 8.15}}, {"relaxed_in": "r2SCAN", "place": "the interior of SiO₂", "sort": "in place of O", "height_over_the_boundary_A": 8.9, "neighbours": "2 Si at 2.23 to 2.24 Å", "replaces_atom": 114, "moved_off_that_site_A": 1.0, "counts_as_the_interface": false, "energy_eV": {"r2SCAN": -0.74}}], "change_in_an_electrons_potential_energy": {"about": "In r²SCAN, with the dopant on that lowest site: the median over the other atoms in slices of 4 Å, against the deep atoms of Si.", "height_over_the_boundary_A": [-29, -26, -22, -18, -14, -11, -6, -2, 2, 6, 10, 13], "eV": [0.0, 0.0, 0.0, 0.0, 0.0, 0.0, 0.0, 0.0, -0.14, -0.14, -0.14, -0.14]}, "why_null": ["For r²SCAN's segregation energy from Si, HSE06's segregation energy from Si, r²SCAN's shift, HSE06's shift and a shift in sites: a site's form may exist only in a dense sheet, and no wider cell bore it out.", "For r²SCAN's segregation energy from SiO₂, HSE06's segregation energy from SiO₂, r²SCAN's partition energy, HSE06's partition energy and the lower density's energy from SiO₂: such values for the interior of SiO₂ missed measurements by 2.5 eV or more, so the calculated energies in the oxide are given only in sites."], "structures": {"about": "Cartesian positions in Å, both relaxed in r²SCAN. The doped one has the lowest site at the interface, and began from PET-MAD's relaxed structure. Atoms count from 1.", "cell": [[7.6995, 0.0, 0.0], [-3.8497, 6.668, 0.0], [0.0, 0.0, 59.3645]], "boundary_z": 37.83, "held_atoms": [73, 74, 75, 76, 77, 78, 79, 80, 81, 82, 83, 84, 85, 87, 95, 97, 102, 103, 104, 105, 106, 133, 135, 136, 137], "clean": ["Si -0.003 0.026 36.989", "Si 1.909 3.301 36.971", "Si -1.857 3.451 37.050", "Si -0.095 6.568 37.022", "Si 0.038 4.425 36.076", "Si 3.847 4.451 36.265", "Si 5.708 1.147 36.424", "Si 1.915 1.099 36.168", "Si 0.008 4.441 33.764", "Si 3.843 4.448 33.896", "Si 5.740 1.131 33.997", "Si 1.921 1.112 33.829", "Si 3.852 2.231 33.096", "Si 1.938 5.596 33.103", "Si -1.942 5.554 33.063", "Si -0.036 2.196 33.088", "Si 3.852 2.227 30.738", "Si 1.931 5.580 30.741", "Si -1.939 5.557 30.711", "Si -0.023 2.209 30.729", "Si 7.694 0.002 29.917", "Si 1.913 3.341 29.978", "Si 5.767 3.334 29.932", "Si 3.845 0.005 29.950", "Si 7.693 0.003 27.568", "Si 1.916 3.339 27.609", "Si 5.768 3.335 27.578", "Si 3.845 0.004 27.591", "Si -0.004 4.449 26.805", "Si 3.838 4.444 26.799", "Si 5.766 1.114 26.792", "Si 1.921 1.120 26.804", "Si -0.004 4.448 24.446", "Si 3.841 4.445 24.442", "Si 5.767 1.114 24.437", "Si 1.921 1.117 24.445", "Si 3.843 2.225 23.651", "Si 1.918 5.559 23.653", "Si -1.931 5.560 23.663", "Si -0.005 2.226 23.657", "Si 3.845 2.225 21.294", "Si 1.920 5.558 21.296", "Si -1.930 5.559 21.303", "Si -0.004 2.225 21.299", "Si -0.004 0.002 20.513", "Si 1.919 3.336 20.510", "Si -1.929 3.337 20.513", "Si 3.844 0.002 20.512", "Si -0.003 0.002 18.155", "Si 1.921 3.336 18.153", "Si -1.928 3.336 18.155", "Si 3.845 0.001 18.154", "Si -0.004 4.447 17.367", "Si 3.846 4.447 17.368", "Si 5.771 1.113 17.369", "Si 1.921 1.113 17.367", "Si -0.003 4.447 15.009", "Si 3.847 4.447 15.010", "Si 5.772 1.113 15.011", "Si 1.922 1.113 15.010", "Si 3.847 2.224 14.224", "Si 1.922 5.558 14.224", "Si -1.928 5.558 14.223", "Si -0.003 2.224 14.224", "Si 3.848 2.223 11.867", "Si 1.923 5.558 11.867", "Si -1.927 5.557 11.866", "Si -0.002 2.223 11.867", "Si 7.698 0.001 11.080", "Si 1.923 3.335 11.080", "Si 5.773 3.335 11.080", "Si 3.848 0.001 11.080", "Si 0.000 0.000 8.728", "Si 1.925 3.334 8.728", "Si -1.925 3.334 8.728", "Si 3.850 0.000 8.728", "Si 0.000 4.445 7.942", "Si 3.850 4.445 7.942", "Si 5.775 1.111 7.942", "Si 1.925 1.111 7.942", "H 0.000 4.445 6.457", "H 3.850 4.445 6.457", "H 5.775 1.111 6.457", "H 1.925 1.111 6.457", "Si 2.287 1.168 51.659", "Si 2.491 3.436 44.731", "Si 1.581 5.508 50.801", "Si 3.311 1.171 46.487", "Si -0.495 3.458 43.922", "Si 3.984 6.159 40.111", "Si -1.504 6.296 43.937", "Si 6.313 1.844 46.240", "Si -1.431 3.344 48.886", "Si 3.271 2.044 42.216", "Si -0.104 3.111 51.699", "Si 1.782 3.826 40.104", "Si 3.868 3.603 50.452", "Si -0.815 6.386 49.168", "Si 3.232 6.323 44.504", "Si -0.975 5.029 39.561", "Si 6.200 1.301 42.102", "H -1.187 3.105 52.683", "H 4.755 4.374 51.335", "H 2.774 0.407 52.812", "H 2.295 6.449 51.670", "O 2.065 0.166 50.391", "O 0.715 6.342 49.714", "O -0.356 0.714 45.705", "O -2.202 5.630 40.468", "O 1.002 3.012 44.299", "O 2.234 2.674 41.144", "O 4.702 1.626 41.550", "O -0.373 6.230 38.627", "O 2.866 2.672 46.100", "O 1.775 3.212 38.610", "O 2.524 5.002 45.069", "O -0.909 2.472 47.642", "O 3.476 3.057 43.483", "O 0.186 0.079 38.617", "O 0.293 4.436 40.406", "O 2.616 4.533 50.013", "O 2.847 0.781 47.976", "O -1.190 4.918 48.621", "O -3.062 5.897 43.852", "O -1.621 3.825 38.657", "O -0.893 2.714 42.561", "O -0.567 5.029 43.649", "O 2.921 4.956 40.202", "O 2.675 0.153 45.421", "O 4.912 1.086 46.415", "O 6.100 0.307 43.385", "O -1.481 3.035 45.142", "O 0.621 4.569 51.729", "O 2.603 0.710 42.792", "O 3.382 2.294 51.261", "O 0.907 1.902 52.067", "O -0.637 2.844 50.195", "O 4.677 3.134 49.123", "O 7.243 0.670 41.044"], "doped": ["Si 0.007 0.027 37.015", "Si 2.637 2.829 37.430", "Si -1.673 3.576 36.977", "Si -0.108 7.416 37.478", "Se 0.214 4.521 36.031", "Si 3.948 4.448 36.294", "Si 5.801 1.256 36.407", "Si 1.884 1.071 36.113", "Si -0.052 4.430 33.761", "Si 3.800 4.425 33.928", "Si 5.724 1.123 34.001", "Si 1.885 1.096 33.801", "Si 3.829 2.216 33.107", "Si 1.897 5.578 33.131", "Si -2.001 5.537 33.064", "Si -0.069 2.188 33.079", "Si 3.827 2.216 30.751", "Si 1.902 5.565 30.764", "Si -1.967 5.535 30.715", "Si -0.051 2.206 30.726", "Si 7.665 -0.009 29.935", "Si 1.891 3.332 29.988", "Si 5.736 3.319 29.929", "Si 3.818 -0.008 29.970", "Si 7.667 -0.008 27.586", "Si 1.895 3.330 27.623", "Si 5.742 3.324 27.581", "Si 3.822 -0.007 27.610", "Si -0.027 4.439 26.822", "Si 3.814 4.436 26.811", "Si 5.741 1.101 26.807", "Si 1.897 1.109 26.826", "Si -0.023 4.440 24.465", "Si 3.821 4.438 24.457", "Si 5.747 1.104 24.454", "Si 1.901 1.109 24.468", "Si 3.823 2.217 23.673", "Si 1.899 5.550 23.671", "Si -1.950 5.553 23.684", "Si -0.024 2.218 23.680", "Si 3.828 2.218 21.319", "Si 1.904 5.552 21.317", "Si -1.945 5.553 21.326", "Si -0.020 2.219 21.324", "Si -0.019 -0.003 20.539", "Si 1.904 3.330 20.535", "Si -1.944 3.331 20.540", "Si 3.829 -0.004 20.536", "Si -0.015 -0.003 18.183", "Si 1.909 3.331 18.180", "Si -1.940 3.332 18.184", "Si 3.834 -0.003 18.181", "Si -0.016 4.443 17.397", "Si 3.835 4.443 17.399", "Si 5.760 1.109 17.400", "Si 1.909 1.109 17.397", "Si -0.011 4.444 15.042", "Si 3.839 4.444 15.043", "Si 5.764 1.110 15.044", "Si 1.914 1.109 15.042", "Si 3.840 2.221 14.259", "Si 1.915 5.555 14.259", "Si -1.935 5.555 14.258", "Si -0.011 2.221 14.258", "Si 3.844 2.222 11.904", "Si 1.919 5.556 11.904", "Si -1.931 5.556 11.904", "Si -0.006 2.222 11.904", "Si 7.694 -0.001 11.120", "Si 1.919 3.333 11.120", "Si 5.769 3.333 11.120", "Si 3.844 -0.001 11.120", "Si 0.000 0.000 8.770", "Si 1.925 3.334 8.770", "Si -1.925 3.334 8.770", "Si 3.850 0.000 8.770", "Si 0.000 4.445 7.985", "Si 3.850 4.445 7.985", "Si 5.775 1.111 7.985", "Si 1.925 1.111 7.985", "H 0.000 4.445 6.500", "H 3.850 4.445 6.500", "H 5.775 1.111 6.500", "H 1.925 1.111 6.500", "Si 2.287 1.168 51.659", "Si 2.506 3.444 44.748", "Si 1.581 5.508 50.801", "Si 3.318 1.187 46.497", "Si -0.479 3.470 43.941", "Si 4.019 6.185 40.133", "Si -1.490 6.309 43.945", "Si 6.321 1.845 46.246", "Si -1.430 3.346 48.887", "Si 3.292 2.055 42.232", "Si -0.104 3.111 51.699", "Si 1.793 3.885 40.177", "Si 3.868 3.603 50.452", "Si -0.813 6.387 49.169", "Si 3.246 6.333 44.504", "Si -0.875 5.130 39.570", "Si 6.220 1.323 42.112", "H -1.187 3.105 52.683", "H 4.755 4.374 51.335", "H 2.774 0.407 52.812", "H 2.295 6.449 51.670", "O 2.065 0.166 50.391", "O 0.716 6.343 49.715", "O -0.346 0.719 45.710", "O -2.152 5.676 40.442", "O 1.018 3.016 44.316", "O 2.244 2.693 41.176", "O 4.722 1.649 41.556", "O -0.202 6.348 38.727", "O 2.883 2.694 46.124", "O 1.678 3.349 38.657", "O 2.536 5.014 45.070", "O -0.904 2.470 47.649", "O 3.497 3.056 43.508", "O 0.180 0.103 38.639", "O 0.325 4.524 40.501", "O 2.615 4.533 50.013", "O 2.852 0.787 47.982", "O -1.189 4.920 48.620", "O -3.049 5.910 43.849", "O -1.433 3.966 38.566", "O -0.879 2.735 42.577", "O -0.547 5.043 43.684", "O 2.986 4.962 40.273", "O 2.668 0.184 45.426", "O 4.918 1.088 46.416", "O 6.113 0.323 43.389", "O -1.469 3.042 45.154", "O 0.621 4.569 51.729", "O 2.630 0.710 42.791", "O 3.382 2.294 51.261", "O 0.907 1.902 52.067", "O -0.637 2.844 50.195", "O 4.678 3.136 49.123", "O 7.275 0.699 41.062"]}, "notes_on_the_results": {"warnings": ["At the interface r²SCAN puts Se 1.65 eV lower in place of O, so the main values aren't those of its lowest site.", "On one or more of the main sites, an atom beside Se bonds to one beside its copy in the next cell. A lone dopant may not be able to take that form, so any values at the lower density are the better guide.", "A form of the main sites' sort that r²SCAN puts up to 0.3 eV lower was set aside, in which an atom beside Se bonds to one beside its copy in the next cell. Where such forms were tried in a wider cell of bulk-like Si, they didn't survive."]}, "run_times": ["r²SCAN relaxation in our DFT code, 62 runs (139 atoms): 63 to 977 s each on 16 vCPUs (AMD EPYC, Intel Xeon).", "search of the dopant's sites with the learned potential PET-MAD (139 atoms): 683 s on 16 vCPUs (AMD EPYC).", "r²SCAN single point in our DFT code, 28 runs (2 to 139 atoms): 4 to 273 s each on 16 vCPUs (AMD EPYC).", "HSE06 single point in our DFT code, 12 runs (2 to 139 atoms): 7 to 293 s each on 16 vCPUs (AMD EPYC).", "r²SCAN relaxation in our DFT code, 4 runs (556 atoms): 221 to 1,258 s each on 32 vCPUs (AMD EPYC).", "r²SCAN single point in our DFT code, 4 runs (556 atoms): 184 to 728 s each on 32 vCPUs (AMD EPYC).", "r²SCAN band edges of a bulk crystal in our DFT code, 2 runs (2 atoms): 4 to 5 s each on 16 vCPUs (AMD EPYC).", "HSE06 band edges of a bulk crystal in our DFT code (2 atoms): 6 s on 16 vCPUs (AMD EPYC)."]}